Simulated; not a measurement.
{"conductor": "RhAl (CsCl type)", "boundary": "Σ3 (552)/(112)[1-10] asymmetric tilt boundary", "disorientation_deg": 60.0, "series": ["The resistance of grain boundaries in RhAl (CsCl type): the misorientation of the (111) twin, on other planes through [1-10]", "The resistance of the Σ3 (552)/(112)[1-10] asymmetric tilt boundary in cubic conductors"], "method": "Landauer transmission at zero bias between two semi-infinite perfect crystals, from plane-wave PAW DFT in our DFT code, in r²SCAN, PBEsol and LAK (the meta-GGA of Lebeda, Aschebrock and Kümmel), all on one structure. The junction's potential comes from a slab of 272 atoms, with about 15 Å or more of each crystal, k-points that span 57 Å or more, Fermi–Dirac occupations at 300 K and no search for lower electronic states. Each crystal's potential comes from a bulk run of its own. The plane waves fade out smoothly around 450 eV in r²SCAN, 360 eV in PBEsol and 570 eV in LAK. The conductance per area, G, is averaged over the electrons' energies at 300 K, with the atoms at rest, and is summed over 491 inequivalent k-points in r²SCAN, which the program refined. With G₁ and G₂ the perfect crystals' ballistic conductances, the specific resistance is 1/G − (1/G₁ + 1/G₂)/2, a formula that takes the arriving electrons' directions to be randomised. 1 fΩ m² is 10⁻¹⁵ Ω m². In r²SCAN, PBEsol and LAK we left out the program's second self-consistent run, at 300 K and on refined k-points.", "structure_found_by": "The clean boundary is flat, ordered and at 0 K. 2,464 trials on interatomic potentials, ranked by the learned potential PET-MAD, proposed its forms, at the crystal's own composition. r²SCAN relaxed the best in a periodic bicrystal, whose boundaries are about 13 Å apart, and this is the lowest that ended soundly, or the simplest that ties with it. It was then set between two perfect crystals at r²SCAN's lattice, which were held at the offset of that bicrystal's grains, and r²SCAN relaxed the 26 Å between them again, in a slab with about 7 Å or more of each.", "tests": "On 15 ordered grain boundaries in 11 conductors, 25 Å of each crystal in the slab changed the resistance by at most 0.5%. Relaxing a region about 10 Å thicker around each of those boundaries changed its resistance by at most 2%. As a second code, SIESTA with TBtrans repeated 200 of our smaller ordered boundaries in PBEsol, on the same structures and by the same formula. Of those, 95 had a guest, and 183 were drawn at random. It gave no result on 2 more. Our DFT code's whole resistance differed from SIESTA's by a median 1.3%, and by at most 20%.", "lab_check": "We found no usable measurement of the resistance of a boundary or fault in such a compound. On elemental metals' clean boundaries this method missed its lab check, as in earlier studies, since real polycrystals resisted up to several times as much.", "results": {"r²SCAN": {"specific_resistance_fOhm_m2": 2.73, "conductance_per_fOhm_m2": 0.1963, "perfect_crystal's_ballistic_conductance_per_fOhm_m2": {"lower grain": 0.417, "upper grain": 0.429}, "percent_of_channels_reflected": {"lower grain": 53.0, "upper grain": 54.2}, "percent_that_must_reflect_for_want_of_a_channel_at_the_same_wavevector_of_this_cell": {"lower grain": 12.0, "upper grain": 14.0}, "program's_estimate_of_the_k_sum's_error_in_the_conductance_percent": 0.6}, "PBEsol": {"specific_resistance_fOhm_m2": 2.58, "conductance_per_fOhm_m2": 0.2044, "perfect_crystal's_ballistic_conductance_per_fOhm_m2": {"lower grain": 0.427, "upper grain": 0.438}, "percent_of_channels_reflected": {"lower grain": 52.1, "upper grain": 53.3}, "percent_that_must_reflect_for_want_of_a_channel_at_the_same_wavevector_of_this_cell": {"lower grain": 12.0, "upper grain": 14.0}, "program's_estimate_of_the_k_sum's_error_in_the_conductance_percent": 0.6}, "LAK": {"specific_resistance_fOhm_m2": 2.99, "conductance_per_fOhm_m2": 0.184, "perfect_crystal's_ballistic_conductance_per_fOhm_m2": {"lower grain": 0.403, "upper grain": 0.414}, "percent_of_channels_reflected": {"lower grain": 54.4, "upper grain": 55.6}, "percent_that_must_reflect_for_want_of_a_channel_at_the_same_wavevector_of_this_cell": {"lower grain": 11.0, "upper grain": 14.0}, "program's_estimate_of_the_k_sum's_error_in_the_conductance_percent": 0.6}}, "range_across_methods_as_percent_of_their_mean": 14.8, "resistivity_that_one_such_boundary_across_a_line_every_10_nm_would_add_uOhm_cm": {"r²SCAN": 27.3, "PBEsol": 25.8, "LAK": 29.9}, "copper_calculated_likewise": {"boundary": "Σ5 (210)[001] symmetric tilt boundary", "specific_resistance_fOhm_m2": {"r²SCAN": 0.142, "PBEsol": 0.14, "LAK": 0.146}, "this_boundary's_over_that": {"r²SCAN": 19, "PBEsol": 18, "LAK": 20}}, "the_boundary": {"about": "In r²SCAN, for the clean boundary in the periodic bicrystal. A bond joins unlike atoms within 3.22 Å. An atom is disturbed if its neighbours lie, as a root mean square, over a tenth of the shortest bond from their places in either grain.", "lattice_constants_A": [2.979, 2.979, 2.979], "energy_J_m2": 1.597, "excess_volume_A3_per_A2": 0.41, "repeat's_area_A2": 65.2, "the_boundary's_plane_is": "no mirror or glide plane", "disturbed_atoms_per_nm2": 36.8, "net_bonds_missing_per_nm2": 18.4, "shortest_distances_A": {"bicrystal": {"Al–Al": 2.41, "Al–Rh": 2.4, "Rh–Rh": 2.85}, "bulk": {"Al–Al": 2.98, "Al–Rh": 2.58, "Rh–Rh": 2.98}}}, "its_electrons": {"method": "r²SCAN", "percent_reflected_at_0.15_eV_below_the_Fermi_level_at_it_and_0.15_eV_above": [53, 53, 54]}, "structure": {"repeat_in_the_plane_A": [[4.2123, 0.0, 0.0], [0.0, 15.477, 0.0]], "lower_crystal": {"fills_the_heights_below_A": 0.351, "vectors_A": [[4.2123, 0.0, 0.0], [0.0, 15.477, 0.0], [-2.1061, 6.3054, 0.4053]], "atoms_A": [["Rh", 1.053, 12.324, 6.229], ["Al", 1.053, 11.464, 8.661]]}, "atoms_between_A": [["Al", 1.053, 9.174, 0.547], ["Rh", 1.053, 1.431, 0.557], ["Al", 3.159, -0.004, 0.954], ["Rh", 3.159, 7.745, 0.961], ["Al", 1.053, 6.312, 1.353], ["Rh", 1.053, 14.042, 1.37], ["Al", 3.159, 12.611, 1.77], ["Rh", 3.159, 4.878, 1.764], ["Al", 1.053, 3.441, 2.161], ["Rh", 1.053, 11.18, 2.179], ["Al", 3.159, 9.751, 2.582], ["Rh", 3.159, 2.002, 2.573], ["Al", 1.053, 0.564, 2.985], ["Rh", 1.053, 8.32, 2.984], ["Al", 3.159, 6.892, 3.381], ["Rh", 3.159, 14.607, 3.395], ["Al", 1.053, 13.177, 3.809], ["Rh", 1.053, 5.454, 3.778], ["Al", 3.159, 4.02, 4.18], ["Rh", 3.159, 11.748, 4.21], ["Al", 1.053, 10.322, 4.621], ["Rh", 1.053, 2.581, 4.579], ["Al", 3.159, 1.133, 5.0], ["Rh", 3.159, 8.895, 5.013], ["Al", 1.053, 7.471, 5.416], ["Rh", 1.053, 15.174, 5.414], ["Al", 3.159, 13.737, 5.857], ["Rh", 3.159, 6.037, 5.791], ["Al", 1.053, 4.606, 6.199], ["Rh", 1.053, 12.312, 6.243], ["Rh", 3.159, 3.161, 6.583], ["Al", 3.159, 10.889, 6.677], ["Al", 1.053, 1.725, 6.98], ["Rh", 1.053, 9.469, 7.047], ["Rh", 3.159, 0.275, 7.413], ["Al", 3.159, 8.059, 7.468], ["Rh", 1.053, 6.618, 7.817], ["Al", 1.053, 14.284, 7.894], ["Al", 3.159, 5.201, 8.192], ["Rh", 3.159, 12.874, 8.284], ["Rh", 1.053, 3.746, 8.586], ["Al", 1.053, 11.455, 8.739], ["Al", 3.159, 2.307, 9.003], ["Rh", 3.159, 10.037, 9.094], ["Rh", 1.053, 0.882, 9.345], ["Al", 1.053, 8.621, 9.523], ["Rh", 3.159, 7.172, 9.845], ["Al", 3.159, 14.843, 9.882], ["Al", 1.053, 5.757, 10.267], ["Rh", 1.053, 13.426, 10.32], ["Rh", 3.159, 4.346, 10.545], ["Al", 1.053, 2.909, 11.061], ["Rh", 1.053, 10.589, 11.121], ["Al", 3.159, 12.031, 11.154], ["Rh", 3.159, 1.485, 11.353], ["Al", 1.053, 0.128, 11.622], ["Al", 3.159, 9.185, 11.633], ["Rh", 1.053, 7.729, 11.869], ["Al", 3.159, 6.31, 12.321], ["Rh", 3.159, 14.203, 12.365], ["Rh", 1.053, 4.891, 12.649], ["Al", 3.159, 3.503, 12.795], ["Al", 1.053, 9.62, 13.507], ["Rh", 1.053, 12.164, 13.499], ["Rh", 1.053, 1.914, 13.524], ["Al", 1.053, 14.655, 13.83], ["Al", 3.159, 7.831, 14.604], ["Al", 3.159, 12.942, 14.648], ["Rh", 3.159, 5.197, 14.679], ["Rh", 3.159, 10.382, 14.712], ["Rh", 3.159, 0.095, 14.892], ["Al", 3.159, 2.566, 15.019], ["Al", 1.053, 6.115, 15.69], ["Rh", 1.053, 8.69, 15.912], ["Al", 1.053, 11.281, 15.892], ["Rh", 1.053, 3.545, 16.031], ["Al", 1.053, 0.979, 16.009], ["Rh", 1.053, 13.827, 16.075], ["Rh", 3.159, 6.995, 17.094], ["Al", 3.159, 9.574, 17.104], ["Al", 3.159, 4.448, 17.147], ["Rh", 3.159, 12.142, 17.193], ["Al", 3.159, 14.707, 17.226], ["Rh", 3.159, 1.807, 17.31], ["Al", 1.053, 7.853, 18.312], ["Rh", 1.053, 5.303, 18.369], ["Rh", 1.053, 10.437, 18.388], ["Al", 1.053, 2.721, 18.412], ["Al", 1.053, 12.987, 18.437], ["Rh", 1.053, 0.103, 18.46], ["Al", 3.159, 6.156, 19.553], ["Rh", 3.159, 8.714, 19.568], ["Al", 3.159, 11.286, 19.594], ["Rh", 3.159, 3.577, 19.626], ["Rh", 3.159, 13.866, 19.655], ["Al", 3.159, 0.969, 19.671], ["Al", 1.053, 9.577, 20.794], ["Al", 1.053, 4.445, 20.803], ["Al", 1.053, 14.735, 20.856], ["Rh", 1.053, 7.013, 20.798], ["Rh", 1.053, 1.854, 20.851], ["Rh", 1.053, 12.154, 20.849], ["Al", 3.159, 7.868, 22.012], ["Al", 3.159, 2.721, 22.048], ["Al", 3.159, 13.015, 22.057], ["Rh", 3.159, 5.301, 22.028], ["Rh", 3.159, 0.129, 22.072], ["Rh", 3.159, 10.435, 22.032], ["Al", 1.053, 6.156, 23.24], ["Al", 1.053, 0.996, 23.27], ["Al", 1.053, 11.297, 23.258], ["Rh", 1.053, 3.581, 23.255], ["Rh", 1.053, 13.884, 23.274], ["Rh", 1.053, 8.725, 23.242], ["Al", 3.159, 4.439, 24.467], ["Al", 3.159, 14.746, 24.485], ["Al", 3.159, 9.583, 24.466], ["Rh", 3.159, 1.858, 24.477], ["Rh", 3.159, 12.162, 24.475], ["Rh", 3.159, 7.013, 24.462], ["Al", 1.053, 2.719, 25.691], ["Al", 1.053, 13.027, 25.695], ["Al", 1.053, 7.871, 25.685], ["Rh", 1.053, 0.136, 25.692], ["Rh", 1.053, 10.447, 25.683], ["Rh", 1.053, 5.297, 25.682]], "upper_crystal": {"fills_the_heights_above_A": 26.293, "vectors_A": [[-4.2123, 0.0, 0.0], [0.0, -5.159, 0.0], [2.1061, -1.7197, 1.216]], "atoms_A": [["Rh", 3.159, 12.177, 17.173], ["Al", 3.159, 11.317, 19.605]]}}, "run_times": ["r²SCAN relaxation between two leads, in our DFT code (196 atoms): 167 s on 32 vCPUs (AMD EPYC).", "r²SCAN transmission in our DFT code (272 atoms): 311 s on one H100.", "PBEsol transmission in our DFT code (272 atoms): 268 s on one H100.", "LAK transmission in our DFT code (272 atoms): 374 s on one H100."]}